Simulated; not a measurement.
{"formula": "GaAlF6", "space_group": "R-3", "property": "point defect", "of": {"defect": "Al on Ga's site"}, "method": {"name": "r²SCAN supercell at one k-point, searched from several starting structures in PBEsol, corrected for its size, and set against HSE06's band edges", "program": "VASP 6.6.1, with our DFT code for the band edges and the permittivity, and pydefect 0.10.1 for the correction"}, "notes": ["Charges from +2 to −2 were calculated, in a supercell of 64 atoms whose images lie 9.8 Å apart. There, at one mean-value k-point, away from Γ, VASP relaxed 14 defect structures with PBEsol, and then, with r²SCAN, the best at each charge that the defect held. A relaxation stops, often at its first step in the second functional, once it is predicted to gain under 4 meV more in the first or 8 meV in the second, and that gain is counted. One that runs out of steps may have up to 50 meV left. The size correction (after Kumagai and Oba) uses a static permittivity of 5.2 to 5.7 by axis.", "F₂ is taken as no richer than at 1000 K and 1 bar, and all else is at 0 K.", "An electron that might trap itself beside it wasn't sought. Only the nearest neighbours are listed, so longer bonds may be left out. HSE06 often makes so wide a gap too narrow, by a few tenths of an eV or, in the widest, by over 2 eV, so levels may lie further from one edge or both than is given, and one just inside the true gap may be missed. The edges' error also passes into the formation energies of charged states, and of those with a shallow or localised carrier.", "The remaining notes are on the crystal's structure and ground state.", "The gap of a halide in r²SCAN is typically 25 to 35% too narrow, by our tests."], "caution": "Some of these results are doubtful; see the notes after them.", "structure": {"cell": {"a": 4.903, "c": 12.792}, "sites": [["Ga", "3a", 0, 0, 0], ["Al", "3b", 0, 0, 0.5], ["F", "18f", 0.0082, 0.3986, 0.2481]], "relaxed_in": "r²SCAN", "starting_structure": "a calculated one from the Alexandria database"}, "values": {"host_band_gap_eV": 8.92, "stable_charges": [0], "transition_levels": [], "formation_energy_with_fermi_level_at_valence_band_top_eV": {"0": -0.12}, "formation_energy_with_fermi_level_in_mid_gap_eV": -0.12, "growth_for_these_energies": {"favours_the_defect": "most", "chemical_potentials_from_elements_at_0_K_eV": {"Al": -12.21, "Ga": -8.34}, "in_equilibrium_with": ["solid AlF₃ from the Materials Project", "solid GaF₃ from the Materials Project"]}}, "ground_state": {"method": "r²SCAN", "program": "our DFT code", "energy_above_hull_meV_per_atom": 4, "magnetic_order": "none"}, "notes_on_the_results": {"notes": ["Its formation energy is below zero at every Fermi level, so either the crystal takes up this defect in bulk, or a competing phase that would limit it isn't listed.", "Aligned by the mean electrostatic potential, HSE06's valence-band top lies 1.15 eV below r²SCAN's, and its conduction-band bottom 0.36 eV above r²SCAN's, whose gap is 7.41 eV with the supercell's settings. Unless it is said below, a deep level stays put while those edges move, so its depth changes by that edge's shift.", "At a charge of 0, it has 6 F at 1.81 Å, where Ga had 6 F at 1.89 Å. At a charge of +1 the defect has the localised hole. 91% of its orbital is on one F. The F's 2 bonds to Al, of 1.81 Å, lengthen by between 0.31 and 0.35 Å. The angle between those two bonds closes from 152° to 141°.", "These energies put the crystal 4 meV per atom above its competing phases of other formulas, which is within the functional's error, so it is taken as level with them, which narrows the chemical potentials' range or fixes them.", "The following capture's numbers are only for information, and aren't settled, since the energy of one of its two charges isn't. At a charge of +1 the defect can capture an electron from the conduction-band bottom, which frees 7.08 eV. The atoms then move, by 3.1 amu^½ Å in mass-weighted distance, and give 2.38 eV to phonons, so the emission peaks at 4.71 eV. Of that relaxation, 0.64 eV is the correction for the cell's size, mostly for the ions' polarisation beyond it. The motion and its forces are only those within the cell. By the forces that set off that motion, the phonons' mean energy is 53 meV, and so the Huang–Rhys factor is 45. That makes the band 0.83 eV wide at half its height in the cold, and 0.95 eV at 300 K. The two states' parabolas cross 2.3 eV up, which is the classical barrier to capture without light. Any error in HSE06's gap passes into these energies.", "A hole traps itself beside it by 1.84 eV, and in the perfect crystal by 1.74 eV, so the defect hardly binds it, and the energy and levels at a charge of +1 aren't counted.", "These numbers aren't settled, and are only for information. With the Fermi level at the valence-band top, the formation energy came out at −1.96 eV at a charge of +1. A localised carrier's energy is from an orbital of the distorted cell without it, and moves with its band edge from r²SCAN to HSE06. Counted from the valence-band top, the runs put the level (+1/0) at 1.84 eV.", "With the Fermi level at the valence-band top, the formation energy is 19.29 eV at a charge of −2. By these runs that charge is never stable, and in a larger cell the defect may not keep it."], "on_the_method": {"known_error": "This sort of defect wasn't checked systematically, but donors' levels deeper than 0.1 eV were 0.4 eV from measured ones on average, and anion vacancies' 0.6 eV; formation energies were 0.5 eV off for Schottky and Frenkel pairs, nearly all in halides, and a like calculation of neutral oxygen vacancies was 0.8 eV off."}}, "run_times": {"this_property": ["Our DFT code, r²SCAN single point (8 atoms, 100 k-points): 5 s on 4 vCPUs (AMD EPYC).", "Our DFT code, HSE06 single point with band energies (8 atoms, 4×4×4 k-mesh, bands at 1 k-point): 15 s on 16 vCPUs (AMD EPYC).", "Our DFT code, r²SCAN single point with band energies (8 atoms, 6×6×6 k-mesh, bands at 4 k-points): 6 s on 4 vCPUs (AMD EPYC).", "Our DFT code, r²SCAN DFPT Γ-point phonons, permittivity and Born charges with their ground state (8 atoms, 100 k-points, further k-points of its own for the field's response): 11 s on 16 vCPUs (AMD EPYC).", "pydefect, finite-size charge corrections, 16 runs: 2 to 3 s each on 4 vCPUs (Intel Xeon), summing to 34 s.", "Its runs, timed or not, include those on the perfect crystal, and any on an element, but not those behind its hull of competing phases."]}}